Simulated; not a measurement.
{"formula": "LiYF4", "space_group": "I4_1/a", "property": "the elastic constants, and the bulk, shear and Young's moduli", "method": {"name": "small strains, starting from the crystal as relaxed in BEEF-vdW", "program": "VASP 6.6.1", "run_in": "BEEF-vdW", "as_run": ["These runs relaxed the crystal again, and strained it, with the PAW file Y_sv.", "VASP strained the relaxed crystal, in BEEF-vdW."], "in_general": "The cell is strained slightly along each independent direction, its atoms are relaxed, and the elastic constants are read from the stresses, in the ground state's own method and magnetic order. The moduli are Hill's means for a dense polycrystal at 0 K. They say how a perfect crystal gives at first, and nothing of when it yields or breaks. Our DFT code, VASP or ABINIT gives the forces and stresses, and our own scripts fit the constants to them. Outside our DFT code they also relax the atoms, and they correct VASP's stress for its cutoff."}, "notes": ["VASP strained the relaxed crystal, in BEEF-vdW."], "structure": {"origin_choice": 2, "cell": {"a": 5.252, "c": 10.926}, "sites": [["Li", "4a", 0, 0.25, 0.125], ["Y", "4b", 0, 0.25, 0.625], ["F", "16f", 0.1653, 0.032, 0.7947]], "relaxed_in": "BEEF-vdW", "starting_structure": "a measured one from the Crystallography Open Database"}, "values": {"bulk_modulus_in_GPa": 77, "shear_modulus_in_GPa": 34, "Young's_modulus_in_GPa": 89}, "notes_on_the_results": {"notes": ["Elastic constants in GPa (atoms relaxed under strains of about 1%, x along a and y in the plane of a and b): C₁₁ = 118, C₁₂ = 48.0, C₁₃ = 53.7, C₃₃ = 145, C₄₄ = 37.5, C₆₆ = 26.9, C₁₆ = 10.6.", "A polycrystal, by Hill's mean: bulk modulus 76.5 GPa, shear modulus 34.1 GPa, Young's modulus 89.1 GPa, Poisson's ratio 0.31.", "These runs relaxed the crystal again, and strained it, with the PAW file Y_sv. The structure given here is from a relaxation with Y_sv_GW, and its volume is within 0.1% of theirs."]}, "run_times": {"this_calculation": ["VASP, BEEF-vdW single point for the elastic constants, 2 runs (12 atoms): 40 s (32 k-points, spin-polarised, light settings) and 57 s (128 k-points) on 16 vCPUs (AMD EPYC).", "VASP, BEEF-vdW relaxation for the elastic constants (12 atoms, 32 k-points, 3 steps): 3.0 min on 16 vCPUs (AMD EPYC).", "The learned potential PET-OMat, finite-difference Hessian to precondition DFT's relaxation for the elastic constants, 5 runs (12 atoms): 12 to 15 s each on 4 vCPUs (AMD EPYC), summing to 68 s.", "VASP, BEEF-vdW relaxation in a fixed cell for the elastic constants, 5 runs (12 atoms, 128 k-points): from 2.0 min (2 steps) to 5.8 min (3 steps) on 16 vCPUs, summing to 21 min.", "Together these used 6.9 vCPU-hours."]}}